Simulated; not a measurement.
{"formula": "U2O2Cl5", "space_group": "Cmmm", "property": "magnetic ground state among collinear orders", "method": {"name": "r²SCAN", "program": "dft", "known_error": "On compounds of Ce, Yb and the actinides in our tests, it told rightly whether a magnet has a net moment or is an antiferromagnet in 29 of 41, and gave moments to 30 of 43 that have no magnetic order. Its competing phases and elements may have used any of our builds. Put on one zero, their energies agreed within 0.13 meV per atom in nine of ten, but about one magnetic run in fifty ended in another state."}, "notes": ["The moments are spins alone, and a site's is that within a sphere whose radius is about 0.4 of its atom's shortest bond.", "The values with spin–orbit coupling rest on a further run, with no atom moved and the spins started along c. All the others leave it out. A small change in an actinide's spin doesn't show that the coupling matters little.", "The polarisation is averaged over about 0.1 eV.", "A real form can lie above another if it is made at high pressure or temperature. DFT can also misrank two forms, as r²SCAN puts rutile above anatase, and hcp Co above bcc.", "A partly filled 5f shell has several states in r²SCAN, and a calculation can end in one that is up to 0.1 eV per atom above the lowest, with another gap and another ranking of the magnetic orders.", "The moments on uranium are the spins alone, without the orbital moment, which opposes the spin and is usually as large or larger. The real moments on uranium, and their order, may be quite different, or they may vanish.", "r²SCAN can give a metal moments that are too large, or that the real one lacks, and can choose the wrong order."], "caution": "Some of these results are doubtful; see the notes after them.", "structure": {"cell": {"a": 8.435, "b": 14.033, "c": 4.108}, "sites": [["U", "4i", 0, 0.1962, 0], ["O", "4j", 0, 0.1965, 0.5], ["Cl", "2a", 0, 0, 0], ["Cl", "8p", 0.189, 0.3585, 0]], "relaxed_in": "r²SCAN", "starting_structure": "a calculated one from the Materials Project"}, "values": {"magnetic_order": "ferromagnetic", "kind_of_order_is_decided_in_this_method": false, "net_moment_μB_per_formula_unit": 3.0, "magnetisation_T": 0.14, "site_moments_μB": {"U": 1.23, "O": -0.07}, "spin_polarisation_at_fermi_level_percent": 100, "whole_band_gap_of_the_insulating_spin_eV": 2.91, "with_spin_orbit": {"sizes_of_spin_moments_μB": {"U": 1.15}, "net_spin_moment_μB_per_formula_unit": 2.82}, "without_it_on_the_same_k_points": {"sizes_of_spin_moments_μB": {"U": 1.23}, "net_spin_moment_μB_per_formula_unit": 3.0}, "list_of_orders": [{"order": "spins opposed in all of the U–U pairs at 4.10 Å, half at 4.48 Å and all at 5.49 Å", "energy_meV_per_magnetic_atom": -5.2}, {"order": "spins opposed in half of the U–U pairs at 4.10 Å, none at 4.48 Å and none at 5.49 Å", "energy_meV_per_magnetic_atom": -1.9}, {"order": "parallel spins", "energy_meV_per_magnetic_atom": 0}, {"order": "spins opposed in none of the U–U pairs at 4.10 Å, all at 4.48 Å and none at 5.49 Å", "energy_meV_per_magnetic_atom": 13.6}]}, "ground_state": {"method": "r²SCAN", "program": "dft", "energy_above_hull_meV_per_atom": 11}, "notes_on_the_results": {"notes": ["By their coarse meshes of k-points, the list's energies can be several meV off.", "In r²SCAN+U the crystal comes out antiferromagnetic instead.", "The crystal lies 11 meV per atom above another structure of this formula, one from our own calculations in space group C2/m.", "The magnetic order is undecided, since the states that were compared may fill their orbitals differently. The values are for the one that ends lowest. The pairs that O or Cl bridges at over 140° are U–O–U at 4.11 Å (180°); and U–Cl–U at 5.51 Å (180°).", "This is the lowest state found from 14 collinear starts. The list's distances and energies, per U, are from rougher runs with fewer k-points, on the structure relaxed from parallel spins. With the two compared states relaxed and with the full k-points, the best other state lies 185 meV per U higher. The list leaves out further states, from +16.0 up.", "The list has an opposed order 5.2 meV per U below parallel spins, and no final run has, so they probably reached different fillings of the orbitals. So the order is in doubt, and the final runs' difference needn't be a coupling of the spins.", "It is a half-metal, with its gap in the minority spin. r²SCAN puts the filled 5f levels of uranium too high and the empty ones too low, which can close a gap, and then makes its magnetic order and spin polarisation unreliable. Such salts are usually insulators, so the real crystal may well have a gap."]}}